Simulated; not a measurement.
{"formula": "WCl4", "space_group": "C2/m", "property": "relaxed structure and ground state", "method": {"name": "rev-vdW-DF2", "program": "VASP 6.6.1", "in_general": "The crystal is relaxed with density functional theory in VASP, a plane-wave PAW code, using rev-vdW-DF2, a nonlocal van der Waals functional, with spin. DFT starts from a learned potential's guess (PET-MAD or PET-OMat) where that lies near the starting structure, and from the starting structure too where the guess goes far. A few collinear magnetic orders are tried wherever a moment survives, and the relaxation keeps the starting symmetry unless such an order lowers it. All this is at 0 K, for perfectly ordered crystals, without zero-point energy, spin–orbit coupling or a Hubbard U. VASP gives the energies, forces and stresses, and our own optimiser moves the atoms and the cell, with the stress corrected for the finite cutoff."}, "structure": {"cell": {"a": 11.734, "b": 6.452, "c": 8.148, "beta": 131.42}, "sites": [["W", "4g", 0, 0.2053, 0], ["Cl", "4i", 0.2217, 0, 0.1842], ["Cl", "4i", 0.3148, 0, 0.8459], ["Cl", "8j", 0.0299, 0.2382, 0.3078]], "relaxed_in": "rev-vdW-DF2", "starting_structure": "a calculated one from the Materials Project", "before_relaxation": {"space_group": "C2/m", "cell": {"a": 12.186, "b": 6.467, "c": 8.289, "beta": 130.82}, "sites": [["W", "4g", 0, 0.2036, 0], ["Cl", "4i", 0.212, 0, 0.1833], ["Cl", "4i", 0.3233, 0, 0.8472], ["Cl", "8j", 0.0216, 0.2383, 0.295]]}}, "values": {"volume_Å3_per_atom": 23.13, "density_g_per_cm3": 4.68, "formation_energy_eV_per_atom": -1.024, "band_gap_eV": 0.15, "least_direct_gap_eV": 0.23, "magnetic_order": "none"}, "notes_on_the_results": {"notes": ["Relaxed WCl₄: space group C2/m, 10 atoms in the primitive cell, 23.13 Å³ per atom, 4.68 g/cm³", "Neighbours: W has 6 Cl (2 at 2.30, 2 at 2.37 and 2 at 2.51 Å) and 1 W at 2.65 Å [WCl₆ octahedron, angles 82 to 112°]. Cl1 has 2 W at 2.37 Å (68° apart). Cl2 has 2 W at 2.51 Å (98° apart). Cl3 has 1 W at 2.30 Å.", "The strongest bonds, judged by their lengths, form chains, and the shortest contact between those is Cl–Cl at 3.48 Å.", "Formation energy: −1.024 eV per atom, from bcc W (space group Im-3m) and Cl₂ molecules.", "Magnetism: no moments. No lower state came from starting with parallel or opposed spins.", "Band gap (rev-vdW-DF2): 0.15 eV, indirect, from a point near k = (1, 0.2, 0) to the zone-boundary point k = (1, 0, −0.5). The least direct gap is 0.23 eV, at a point near k = (0, 0.75, 0). Here k is in the reciprocal axes of the conventional cell."]}, "run_times": {"this_calculation": ["VASP, rev-vdW-DF2 single point, 4 runs (10 atoms): from 30 s (45 k-points, light settings) to 2.0 min (128 k-points) on 16 vCPUs, summing to 4.7 min.", "The learned potential PET-OMat, finite-difference Hessian to precondition DFT's relaxation, 2 runs (10 atoms): 10 to 13 s each on 4 vCPUs (Intel Xeon).", "VASP, rev-vdW-DF2 relaxation, 2 runs (10 atoms): 3.6 min (45 k-points, 5 steps) and 3.9 min (100 k-points, 3 steps) on 16 vCPUs.", "VASP, rev-vdW-DF2 single point with band energies (10 atoms, 100 k-points, bands at 293 k-points): 4.9 min on 16 vCPUs (Intel Xeon).", "Together these used 4.6 vCPU-hours."]}}